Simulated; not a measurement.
{"formula": "Tl2NdSmSe4", "space_group": "P2/m", "property": "band gap", "method": {"name": "HSE06, without phonons or spin–orbit coupling, but for the values that name the coupling", "program": "our DFT code", "known_error": "In our tests on six semiconductors with 4f electrons in the core, HSE06's gap was narrower than the measured one, mostly an edge of absorption, by 0.35 eV on average and by up to 0.6."}, "notes": ["Real 4f levels can lie within the gap, and absorb light below it.", "Coordinates of k are in the reciprocal axes of the conventional cell.", "The remaining notes are on the crystal's structure and ground state.", "Nd and Sm are calculated as trivalent, with their 4f electrons held in the core, so those moments and levels are left out. Their PAW files are pslibrary's, regenerated with an added f projector that was set by agreement with VASP.", "Sm's empty 4f level may really lie below the conduction band, and narrow the gap.", "The ground state's values with spin–orbit coupling are our DFT code's without it, plus the changes that VASP finds in r²SCAN, since our DFT code can't add it with our PAW files that hold 4f electrons in the core."], "values": {"band_gap_eV": 1.62, "gap_type": "indirect", "valence_top_at": "zone-boundary point k = (0, 0, 0.5)", "conduction_bottom_at": "zone-boundary point k = (0.5, 0.5, −0.5)", "least_direct_gap_eV": 1.75, "least_direct_gap_at": "zone-boundary point k = (0, 0, 0.5)", "band_gap_with_spin_orbit_eV": 1.58, "least_direct_gap_with_spin_orbit_eV": 1.71}, "structure": {"cell": {"a": 7.357, "b": 4.247, "c": 8.054, "beta": 107.72}, "sites": [["Tl", "1a", 0, 0, 0], ["Tl", "1e", 0.5, 0.5, 0], ["Nd", "1f", 0, 0.5, 0.5], ["Sm", "1g", 0.5, 0, 0.5], ["Se", "2m", 0.2407, 0, 0.7129], ["Se", "2n", 0.2659, 0.5, 0.2886]], "relaxed_in": "r²SCAN+rVV10", "starting_structure": "a calculated one from the Alexandria database"}, "ground_state": {"method": "r²SCAN+rVV10", "program": "our DFT code", "energy_above_hull_meV_per_atom": 1, "band_gap_eV": 1.31, "band_gap_with_spin_orbit_eV": 1.27, "magnetic_order_without_4f_moments": "none"}, "notes_on_the_results": {"notes": ["The gap with spin–orbit coupling is HSE06's, less the 0.04 eV that the coupling takes from the gap in VASP's r²SCAN on this structure. That is only an estimate. The least direct gap with it is estimated in the same way. The coupling can't be added in our DFT code, since our PAW files with 4f electrons in the core are only scalar-relativistic."]}, "run_times": {"this_property": ["Our DFT code, HSE06 single point with band energies (8 atoms, 72 k-points, bands at 4 k-points): 1.9 min on 16 vCPUs (AMD EPYC)."]}}